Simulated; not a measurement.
{"formula": "Co3InSn2", "space_group": "P6/mmm", "property": "relaxed structure and formation energy", "method": {"name": "r²SCAN", "program": "dft", "known_error": "On magnetic metals in our tests, it missed measured formation enthalpies by 0.08 eV per atom and volumes by 2% on average. Its competing phases and elements may have used any of our builds. Put on one zero, their energies agreed within 0.13 meV per atom in nine of ten, but about one magnetic run in fifty ended in another state."}, "notes": ["A learned potential took the relaxation's first steps, and DFT finished it. No distortion of lower symmetry was looked for, except any that an order of spins or orbitals brings, so the crystal may be unstable against one.", "The values with spin–orbit coupling rest on a further run, with no atom moved and the spins started along c. All the others leave it out.", "The hull is built from a list of measured and predicted phases of these elements, in the same method. Most of those were relaxed by a learned potential and then loosely by DFT, which in a few left the potential's cell as it was.", "In our tests the cohesive energies of 22 transition metals missed by 0.4 eV per atom on average, and a compound carries its elements' errors in proportion.", "The states at the Fermi level are averaged over about 0.1 eV.", "Our list of phases has no other structure of this formula, so none was compared.", "r²SCAN puts the magnetic metals Cr, Fe and Co too low in energy beside many of their compounds, so one that has been made can seem unstable, most of all where that element is among its competing phases. In our tests, the formation energies of CoSb, Co₂P, Zr₂Co, HfCo₂, FeGe, FeSi and Cr₃Si lay about 0.1 to 0.2 eV per atom above measured ones, but those of Pt's alloys with Cr or Fe (CrPt₃, FePt, FePt₃ and Fe₃Pt) lay about as far below. r²SCAN puts grey tin, the reference for Sn, about 0.1 eV per atom too far below white tin, the metal (against the real difference in Mehl et al., arXiv:2010.07168). So a metal's formation energy can be about 0.1 eV too high for each Sn atom, as our fit to measured intermetallics also finds, with a wide scatter. That changes its energy above the hull only where elemental Sn is a competing phase.", "r²SCAN can give a metal moments that are too large, or that the real one lacks, and can choose the wrong order."], "caution": "Some of these results are doubtful; see the notes after them.", "values": {"formation_energy_eV_per_atom": 0.031, "energy_above_hull_meV_per_atom": 34, "cohesive_energy_eV_per_atom": 3.82, "band_gap_eV": 0.0, "states_at_fermi_level_per_eV_per_atom": 0.31, "unenhanced_sommerfeld_coefficient_mJ_per_K2_per_mol_of_atoms": 0.73, "density_g_per_cm3": 8.53, "volume_Å3_per_atom": 17.17, "magnetic_order": "antiferromagnetic", "kind_of_order_is_decided_in_this_method": true, "net_moment_μB_per_formula_unit": 0.0, "formation_energy_with_spin_orbit_eV_per_atom": 0.031, "band_gap_with_spin_orbit_eV": 0.0, "states_at_fermi_level_with_spin_orbit_per_eV_per_atom": 0.31, "dimensions_of_bonding": 3, "is_polar": false, "nearest_neighbours_Å": {"Co–Sn": 2.61, "Co–In": 2.65}, "neighbours": {"Co": "4 Sn at 2.61 Å, 4 Co at 2.65 Å and 2 In at 2.65 Å", "In": "6 Co at 2.65 Å", "Sn": "6 Co at 2.61 Å and 3 Sn at 3.06 Å"}, "shortest_distances_of_other_pairs_Å": {"In–Sn": 3.72}, "lowest_mixture_of_other_formulas": [{"formula": "Co", "share_of_atoms": 0.444}, {"formula": "Sn", "share_of_atoms": 0.333}, {"formula": "CoIn3", "space_group": "P4_2/mnm", "share_of_atoms": 0.222, "formation_energy_eV_per_atom": -0.011, "structure_is_from": "the Materials Project"}], "energy_above_that_mixture_meV_per_atom": 34}, "structure": {"cell": {"a": 5.305, "c": 4.227}, "sites": [["Co", "3f", 0.5, 0, 0], ["In", "1a", 0, 0, 0], ["Sn", "2d", "1/3", "2/3", 0.5]], "relaxed_in": "r²SCAN", "before_relaxation": {"source": "a calculated one, made by putting other elements into a structure from the Materials Project or the Crystallography Open Database and relaxing it with the learned potential PET-OMat", "space_group": "P6/mmm", "cell": {"a": 5.342, "c": 4.195}, "sites": [["Co", "3f", 0.5, 0, 0], ["In", "1a", 0, 0, 0], ["Sn", "2d", "1/3", "2/3", 0.5]]}}, "notes_on_the_results": {"notes": ["The formation energy is relative to ferromagnetic fcc Co (lower in r²SCAN than its usual form), tetragonal In and grey Sn.", "In its magnetic order, a distortion strains the crystal by up to 1.4% and shifts atoms by up to 0.02 Å, which is averaged out in the structure that is given."]}, "run_times": {"relaxation_and_ground_state": ["r²SCAN single point, 2 runs (6 atoms, spin-polarised): 5 s (150 k-points) and 17 s (1,200 k-points) on 4 vCPUs (Intel Xeon 6975P-C).", "r²SCAN relaxation (6 atoms, 441 k-points, spin-polarised, 5 steps): 13 s on 4 vCPUs (AMD EPYC).", "r²SCAN single point, 6 runs (light settings): from 7 s (6 atoms, 576 k-points) to 24 s (6 atoms, 576 k-points, spin-polarised) on 4 vCPUs (AMD EPYC), summing to 85 s.", "r²SCAN single point, 7 runs (12 atoms, spin-polarised): from 10 s (320 k-points, light settings) to 21 s (288 k-points, light settings) on 16 vCPUs (AMD EPYC), summing to 1.8 min.", "r²SCAN relaxation, 2 runs (12 atoms, spin-polarised, 5 steps): 16 s (245 k-points) and 19 s (180 k-points) on 16 vCPUs (AMD EPYC).", "r²SCAN single point with band energies (12 atoms, 480 k-points, bands at 208 k-points, spin-polarised): 36 s on 16 vCPUs (AMD EPYC).", "r²SCAN single point with density of states (12 atoms, 108 k-points, 864-point k-mesh for the density of states, spin-polarised): 22 s on 16 vCPUs (AMD EPYC).", "r²SCAN+SOC single point with density of states (12 atoms, 108 k-points, 864-point k-mesh for the density of states): 70 s on 16 vCPUs (AMD EPYC).", "Together these used 81 vCPU-minutes."]}}